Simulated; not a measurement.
{"formula": "ZnTiO3", "space_group": "R3c", "property": "Pockels effect", "method": {"name": "r²SCAN perturbation theory for χ⁽²⁾, the Raman tensors, the Born charges and the vibrations at Γ, in a clamped cell at 0 K and at low optical frequency", "program": "The DFT code, with our own scripts for combining those by Veithen, Gonze and Ghosez's formula", "known_error": "In our tests on ten bulk crystals with gaps over 1.5 eV in r²SCAN, a main entry was typically 16% from the measured one and 0.6 to 1.3 times it, but three or four times off against films of AlN and GaN, and other entries were rougher."}, "notes": ["r is in Voigt's notation, with x along a and z along c. Symmetry gives the entries that aren't listed, and all change sign in the inverted crystal.", "Each largest value is over all polarisations of the light and directions of the field. The field's sense, which isn't given, is the one that makes r positive, and its parts' signs follow that.", "A field E changes the refractive index n by −n³rE/2.", "r²SCAN can make the gap of an oxide of Zn far too narrow and the electrons' response too large, as in our tests it made ZnO's d₃₃ three times what Zu et al. (arXiv:2304.14532) measured.", "The remaining notes are on the crystal's structure and ground state.", "A real form can lie above another if it is made at high pressure or temperature. DFT can also misrank two forms, as r²SCAN puts rutile above anatase, and hcp Co above bcc.", "In a wide-gap oxide of Ti, V, Nb, Ta, Mo or W, the gap in r²SCAN is typically 0 to 15% below the measured edge of absorption, by our tests."], "values": {"largest_r_pm_per_V": 24.3, "largest_n3r_pm_per_V": 279, "largest_n3r_over_the_permittivity_along_the_field_pm_per_V": 9.92, "of_the_largest_r": {"light_polarised": "along c", "field": "along c", "electrons_part_pm_per_V": 3.96, "ions_part_pm_per_V": 20.4, "clamped_permittivity_along_the_field": 28.1, "vibrations_that_give_most": [{"frequency_cm-1": 278, "part_pm_per_V": 14.9, "kinetic_energy": "51% on Ti and 48% on O"}, {"frequency_cm-1": 578, "part_pm_per_V": 3.98, "kinetic_energy": "96% on O"}]}, "r_pm_per_V": {"r33": 24.3, "r51": 6.13, "r13": 5.62, "r22": 0.24}, "electrons_parts_pm_per_V": {"r33": 3.96, "r51": 0.03, "r13": 0.03, "r22": -0.03}, "ions_parts_pm_per_V": {"r33": 20.4, "r51": 6.1, "r13": 5.6, "r22": 0.27}, "refractive_indices_for_light_polarised": {"across c": 2.398, "along c": 2.255}}, "structure": {"cell": {"a": 5.084, "c": 13.745}, "sites": [["Zn", "6a", 0, 0, 0], ["Ti", "6a", 0, 0, 0.2206], ["O", "18b", 0.0431, 0.3434, 0.2833]], "relaxed_in": "r²SCAN", "starting_structure": "a calculated one from the Materials Project"}, "ground_state": {"method": "r²SCAN", "program": "dft", "energy_above_hull_meV_per_atom": 35, "magnetic_order": "none"}, "notes_on_the_results": {"notes": ["The electrons' response keeps r²SCAN's own gap, which is about 3.3 eV on its k-mesh, though a mesh can miss the band edges. The cell is clamped, as above its acoustic resonances, so the part that a piezoelectric strain adds is left out.", "The product n³r is largest for about the same light and field as r.", "The ratio of n³r to the clamped permittivity along the field is largest for about the same light and field as r.", "The remaining notes are on the crystal's structure and ground state.", "Another structure of this formula, one from the Materials Project in space group R-3, lies 26 meV per atom below the crystal."]}, "run_times": {"this_property": ["r²SCAN DFPT Raman tensors and χ⁽²⁾ with their ground state (10 atoms, 3×3×3 k-mesh, 6×6×6 k-mesh for the field's response in a reduced basis): 2.1 min on 16 vCPUs (AMD EPYC).", "r²SCAN DFPT Γ-point phonons, permittivity and Born charges with their ground state (10 atoms, 108 k-points, 144-point k-mesh for the field's response in a reduced basis): 2.2 min on 16 vCPUs (Intel Xeon).", "Together these used 68 vCPU-minutes."]}}